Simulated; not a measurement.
{"film": "amorphous In–Ga–Zn oxide (In:Ga:Zn = 2:3:1)", "defect": "one H in an oxygen vacancy", "series": "Single H atoms in oxygen vacancies in amorphous In–Ga–Zn oxide (In:Ga:Zn = 2:3:1), from site to site", "method": "Plane-wave PAW DFT in our DFT code, at the one k-point (¼, ¼, ¼) and at the film's own fixed lattice. r²SCAN found the structures, with the middle of a smooth cutoff at 330 eV in the searches and then at 540 eV. HSE06, DD-PBE0 and HISS are single points at those structures, at 510 eV. DD-PBE0 has 1/ε∞ = 0.282 of exact exchange, by the film's calculated ε∞, and HISS is a double range-separated hybrid. An even number of electrons was relaxed without spin, and then tested for a lower magnetic state in r²SCAN, but in the hybrids only at saddles with a narrow gap. \"HSE06, relaxed\" is no single point, but has each structure converged again in HSE06. At each charge DFT relaxed starting structures about the site, and for a full shell that stayed there a learned potential proposed more. The lowest form at the site was taken, which needn't be the lowest in the cell. Where hops were searched, it then settled, step by step, into any lower minimum that it reaches with its electrons kept, either over less than 0.2 eV or, if that minimum is no hop away, by a way no higher than its lowest hop. Values are for the settled form unless they say otherwise. Only forms with the H on metal were searched, and a hydroxyl beside trapped electrons may lie lower. Further electrons count as the defect's if a metal within 4.2 Å of the H has a good share of them, so their trap may be a new bond beside it. Some starts at −1 moved metals or an O by 1 to 3 Å to make room for one, and how fast such a form arises is unknown. The learned potential followed up only the first round of those starts, and only where that gave a new or lower form. A formation energy has the Fermi level at the conduction edge, counts O from ½O₂ and H from ½H₂ at rest, and has Kumagai and Oba's correction for a charge's images. A level (q/q′) is the Fermi level at which those charges tie. Levels are counted from the same method's conduction edge in the perfect cell, with its atoms at rest, so a negative one is in the gap and a positive one in the band. That edge is at Γ, from a 2×2×2 mesh. Electrons that spread over more than a quarter of the atoms are the band's, and give no value. Atoms' shares and charges, lengths and harmonic wavenumbers are r²SCAN's. A free energy adds the ideal gas and three modes for each atom that comes or goes, and no other change in the film's vibrations or edges. To see whether the glass itself had relaxed, each full shell's form was undone, with any missing O put back in the best of up to 25 holes. A form one hop away wasn't, and may include such a gain. It's the end of one of the lowest few hops, and others may end lower. In, Ga and Zn count as bonded to O within 2.65, 2.35 and 2.5 Å, and to H within 2.45, 2.2 and 2.25. A bond to O is broken or made if it passes that by 0.15 Å on both sides. Coordinates are in Å from the O, the vacant site, the H or the middle of two H.", "film's_making": "The film is modelled by 8 cubic, periodic and stoichiometric cells of 174 atoms, with no surface and no hydrogen of their own. A learned potential cooled each from a melt, at 10 K/ps from 1,900 to 700 K, at no pressure. r²SCAN relaxed the cells to zero pressure, though a cube keeps a shear stress of about 1 GPa, and aged them: it put a vacancy (neutral, and +2) or a proton at each O, or a hydride beside each metal atom, relaxed, undid that and relaxed again, and kept any form that was over 0.04 eV lower with no O–O or metal–metal bond. A wider search can still find lower ones. A sputtered or ALD film isn't made so, and its structure may differ.", "known_errors": "At 34 sites r²SCAN's search was repeated with twice the effort and another seed. Of their 60 forms, 49 kept their energy within 0.05 eV. Seven came out lower, by up to 0.4 eV (about 30% of r²SCAN's gap), and four higher, by up to 0.75. Forms in five compositions were relaxed again in cells eight times as large, in r²SCAN at the lower cutoff and with no new search. Some bare vacancies then gave their electrons to the band, and fell by 0.4 to 1.5 eV (30% of r²SCAN's gap or more), so the small cell can hold forms that a film wouldn't. They were all three neutral ones whose filled level lay within 0.3 eV of the conduction edge, three of 13 from there to 0.7, and seven of nine at +1 within 0.6, but none of 13 deeper forms. With electrons kept at the defect, 39 levels moved by 0.05 eV (root mean square; 4% of that gap), and 81 formation energies by 0.06, but 20 others, in which more than five atoms move over 0.5 Å, by 0.18 (15%). At the same structures, 16 r²SCAN levels differed in VASP by 0.04 eV, and 40 formation energies by 0.07 (root mean squares; 3 and 5% of the gap). From each method's conduction edge, 29 levels lay on average 0.57 eV higher in r²SCAN than in the RPA with G₀W₀'s edge, and 0.40 higher in HSE06 (19 and 14% of G₀W₀'s gap). DD-PBE0's and HISS's differed from the RPA's by 2 and 5% of it (root mean squares), though their gaps are 17% wider. Those tests were made before starts that rearrange the film were added at −1. With about twice the starts, that form's energy then stayed within 0.05 eV at 11 of 16 sites, fell at two, by up to 0.7 eV (about half of r²SCAN's gap), and rose at three, by up to 0.5. In cells eight times as large, 20 forms with two electrons trapped beside one H were relaxed again too. Five of the nine whose filled level lay over r²SCAN's conduction edge or within 0.3 eV of it gave them to the band, but none of 11 deeper ones. With their electrons kept, their levels moved by 0.05 eV (root mean square; 3% of r²SCAN's gap). ", "lab_check": "We found no measured thermodynamic level or formation energy of this defect in an amorphous film, so those and their trends with composition are unchecked. In crystalline ZnO, r²SCAN makes H on an O site a shallow donor, as is observed. Five of hydrogen's harmonic wavenumbers in crystalline ZnO and In₂O₃ were 5.3% from measured ones in r²SCAN (root mean square, with the stretches' anharmonicity taken out), which just misses our bar of 5%. This defect's two were 8% low and 5% high. HSE06's gap of amorphous InGaZnO₄ is 21% under measured ones, and DD-PBE0's and HISS's are 8 to 9% over.", "cell": {"atoms": "In24 Ga36 Zn12 O102", "side_Å": 12.95, "film's_density_g/cm³": 5.81}, "site": "cell 5, site 104 (In2Ga2), an O that was chosen at random, apart from its cell's others", "that_O_in_the_perfect_film": {"its_metals_(and_how_many_O_each_has)": "Ga at 1.87 Å (4 O), Ga at 2.04 Å (5 O), In at 2.26 Å (6 O), In at 2.41 Å (5 O)", "Bader_charge_e": -1.32, "electron's_potential_energy_over_the_mean_at_O_eV": -0.18, "atoms_within_3.5_Å_xyz": "O 0.00 0.00 0.00; Ga 1.81 0.28 -0.34; Ga -0.69 -1.87 -0.41; In -1.71 1.05 -1.05; In -0.87 0.74 2.13; O -1.41 -1.82 1.47; O -2.39 -0.99 -0.93; O -2.64 0.97 1.01; O 2.04 2.00 -1.01; O 0.84 -2.92 -0.09; O 2.76 0.51 1.22; O -0.63 2.94 -0.90; O 2.66 -1.01 -1.34; O -0.35 -2.15 -2.31; O -0.75 0.99 -2.99; O 0.13 2.55 2.04; O 0.48 -0.34 3.24; Zn 0.80 3.28 0.43"}, "cell's_gap_eV": {"r²SCAN": 1.56, "HSE06": 2.67, "DD-PBE0": 3.69, "HISS": 3.62, "HSE06, relaxed": 2.74}, "calculated_static_permittivity_in_the_correction": 12.9, "charges": [{"charge": "+1", "starting_structures": "28", "hydrogen_is": "H on metal", "hydrogen": [{"nearest_O_Å": 2.846, "its_metals": "Ga at 1.62 Å (3 O), In at 2.42 Å (5 O)", "Bader_charge_e": -0.48}], "from_the_chosen_site_Å": 0.33, "film's_change": {"furthest_move": "Ga by 0.50 Å", "bonds_broken": "1 Zn–O"}, "atoms_within_3.5_Å_xyz": "H 0.00 0.00 0.00; Ga 1.59 0.20 -0.22; In -2.02 0.96 -0.91; Ga -1.13 -2.44 -0.33; O 1.94 1.80 -1.03; O 2.47 0.43 1.37; O -2.56 -1.10 -0.77; O 2.44 -1.15 -1.16; In -1.27 0.85 2.53; O -1.62 -1.99 1.53; O -0.88 2.81 -0.69; O -1.02 0.90 -2.79; O 0.58 -3.09 0.03; O -2.86 0.88 1.18; O -0.63 -2.37 -2.19; O 0.13 -0.37 3.39; O -0.17 2.53 2.30; In 0.51 2.44 -2.36", "H's_wavenumbers_cm⁻¹": [1636, 691, 628], "formation_energy_eV": {"r²SCAN": 3.51, "HSE06": 3.53, "DD-PBE0": 3.99, "HISS": 4.18, "HSE06, relaxed": 3.55}, "of_which_the_images'_correction_in_r²SCAN_eV": 0.11, "a_lower_form_one_hop_away": {"hop": "from H on metal to a hydroxyl", "barrier_in_r²SCAN_eV": 1.41, "formation_energy_eV": {"r²SCAN": 3.44, "HSE06": 3.43, "DD-PBE0": 3.94, "HISS": 4.34, "HSE06, relaxed": 3.45}}, "to_add_for_a_free_energy_eV": {"note": "Those two gases can't be in equilibrium together. In H₂, water sets a far lower potential for O, which wasn't calculated."}}, {"charge": "0", "starting_structures": "12, of which 7 gave electrons to the conduction band", "hydrogen_is": "H on metal", "hydrogen": [{"nearest_O_Å": 2.413, "its_metals": "Ga at 1.63 Å (4 O), Ga at 2.00 Å (5 O)", "Bader_charge_e": -0.46}], "trapped_electrons": {"of_the_highest_filled_level": "In with 4 O has 18% (and gains 0.38 e), Ga with 3 O has 17% (and gains 0.34 e)", "closest_of_those_metals": "In–Ga at 2.96 Å, against 3.50 in the perfect film"}, "from_the_chosen_site_Å": 0.86, "film's_change": {"furthest_move": "O by 1.70 Å", "move_over_0.5_Å": "1 O and 1 In", "bonds_broken": "1 Ga–O and 1 Zn–O", "bonds_made": "1 In–O and 1 Ga–O"}, "trapped_electrons'_Kohn–Sham_level_eV": {"r²SCAN": -0.16, "HSE06": -0.7, "DD-PBE0": -1.61, "HISS": -1.29, "HSE06, relaxed": -0.79}, "formation_energy_eV": {"r²SCAN": 5.6, "HSE06": 5.57, "DD-PBE0": 5.66, "HISS": 6.13, "HSE06, relaxed": 5.56}}, {"charge": "−1", "starting_structures": "114, of which 71 gave electrons to the conduction band and 6 went to another place or bonding", "hydrogen_is": "H on metal", "hydrogen": [{"nearest_O_Å": 2.816, "its_metals": "Ga at 1.60 Å (3 O), In at 2.37 Å (5 O)", "Bader_charge_e": -0.46}], "trapped_electrons": {"of_the_highest_filled_level": "In with 3 O has 25% (and gains 0.83 e), Ga with 3 O has 13% (and gains 0.40 e)", "closest_of_those_metals": "In–Ga at 2.59 Å, against 3.50 in the perfect film"}, "from_the_chosen_site_Å": 0.36, "film's_change": {"furthest_move": "O by 1.58 Å", "move_over_0.5_Å": "3 O, 1 In, 2 Ga and 1 Zn", "bonds_broken": "1 In–O and 1 Ga–O", "bonds_made": "1 Zn–O"}, "atoms_within_3.5_Å_xyz": "H 0.00 0.00 0.00; Ga 1.58 0.19 -0.17; In -1.98 1.07 -0.76; Ga -1.15 -2.33 -0.26; O 1.89 1.89 -0.88; O -2.57 -0.98 -0.67; O 2.53 0.38 1.37; O 2.44 -1.08 -1.16; O -0.75 2.85 -0.52; O 0.56 -2.97 0.07; O -1.68 -1.99 1.57; O -1.04 1.00 -2.69; O -0.68 -2.24 -2.14; Zn 0.94 3.02 0.56; O -2.91 1.02 1.31; O -0.03 0.11 3.37; In 0.54 2.49 -2.33; Ga 1.69 0.56 3.01", "H's_wavenumbers_cm⁻¹": [1715, 708, 618], "trapped_electrons'_Kohn–Sham_level_eV": {"r²SCAN": -0.5, "HSE06": -1.14, "DD-PBE0": -2.05, "HISS": -1.72, "HSE06, relaxed": -1.16}, "formation_energy_eV": {"r²SCAN": 5.46, "HSE06": 5.13, "DD-PBE0": 4.75, "HISS": 5.1, "HSE06, relaxed": 5.1}, "of_which_the_images'_correction_in_r²SCAN_eV": 0.05, "to_add_for_a_free_energy_eV": {"note": "Those two gases can't be in equilibrium together. In H₂, water sets a far lower potential for O, which wasn't calculated."}}], "level_(+1/−1)_from_the_conduction_edge_eV": {"r²SCAN": 0.97, "HSE06": 0.8, "DD-PBE0": 0.38, "HISS": 0.46, "HSE06, relaxed": 0.77}, "that_level_with_the_lower_forms_one_hop_away_eV": {"r²SCAN": 1.01, "HSE06": 0.85, "DD-PBE0": 0.4, "HISS": 0.38, "HSE06, relaxed": 0.83}, "stable_charge_at_the_conduction_edge,_before_any_hop": {"r²SCAN": "+1", "HSE06": "+1", "DD-PBE0": "+1", "HISS": "+1", "HSE06, relaxed": "+1"}, "those_methods_agree_on_it": true, "repeats": [{"method": "r²SCAN in VASP 6.6.1, with its usual PAW potentials (In_d, Ga_d, Zn, O and H), at 600 eV and at the same k-point and structures. Where a filled level lies within 0.5 eV of the conduction edge, the lower of a singlet and a triplet is taken. A charged cell's PBEsol start warns of BRMIX, as it begins from neutral atoms. The gases, the alignment, the gap and the edge are VASP's own, the last two from a run at Γ alone.", "cell's_gap_eV": 1.52, "formation_energy_by_charge_eV": {"+1": 3.55, "−1": 5.53}, "level_(+1/−1)_from_the_conduction_edge_eV": 0.99}], "notes": ["At charge 0, in r²SCAN, the highest filled level lies over the conduction edge or within 0.6 eV of it, so in a larger cell the band may take its electrons.", "At charge 0, the program warns of unconfirmed_state in HISS.", "At charge −1, the film doesn't go back once the defect is undone, but in r²SCAN stays 0.58 eV over where it began."], "note_on_the_runs": "A run of rough relaxations has up to four, with the time of all and the steps of the longest.", "run_times": ["rough r²SCAN relaxations of a search, in our DFT code, 68 runs (174 atoms): 76 to 2,021 s each on 4 vCPUs (AMD EPYC, AMD EPYC 9755, Intel Xeon).", "relaxations with a learned potential, and not DFT, 2 runs (174 atoms): 5 to 9 s each on one shared H100.", "r²SCAN relaxation and single point, in our DFT code, 6 runs (174 atoms): 170 to 1,125 s each on 8 vCPUs (AMD EPYC, AMD EPYC 9755, Intel Xeon).", "single points in HSE06, DD-PBE0, HISS, with the search for lower states, in our DFT code, 4 runs (174 atoms): 48 to 155 s each on one H100.", "HSE06 relaxation and single point, in our DFT code, 4 runs (174 atoms): 25 to 71 s each on one H100.", "r²SCAN force constants by finite differences, in our DFT code, 3 runs (174 atoms): 210 to 380 s each on 8 vCPUs (AMD EPYC, AMD EPYC 9755, Intel Xeon).", "the molecule O₂ in each method, in our DFT code (2 atoms): 42 s on one H200.", "the molecule H₂ in each method, in our DFT code (2 atoms): 59 s on one H200.", "single points in HSE06, DD-PBE0, HISS, with the search for lower states, in our DFT code (174 atoms): 2,368 s on 16 vCPUs (Intel Xeon).", "HSE06 relaxation and single point, in our DFT code (174 atoms): 868 s on 16 vCPUs (Intel Xeon).", "single points in r²SCAN, HSE06, DD-PBE0, HISS, with the search for lower states, in our DFT code (174 atoms): 2,927 s on 32 vCPUs (AMD EPYC).", "single points in HSE06, with the search for lower states, in our DFT code (174 atoms): 46 s on one H100."]}